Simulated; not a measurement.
{"formula": "YRh4Ga2Al", "space_group": "R-3m", "property": "plasma frequency and Fermi velocity", "method": {"name": "r²SCAN", "program": "The DFT code and BoltzTraP2 26.3.1", "known_error": "In our tests on 28 metals, its plasma frequencies missed the measured ones by 13% in the median and were mostly too high, most of all in the magnets Fe and FeSn, at 1.7 and 2.6 times the measured."}, "notes": ["BoltzTraP2 interpolated the bands from 208 irreducible k-points. The sums over the Fermi surface are at 300 K, without spin–orbit coupling. The plasma frequency is Drude's, unscreened. All electrons are taken to have one mean free path λ, which isn't calculated. Correlations that make electrons heavier are left out."], "values": {"plasma_frequency_eV": 4.0, "rms_fermi_velocity_1e5_m_per_s": 6.11, "resistivity_times_mean_free_path_1e-16_ohm_m2": 20.9, "lowest_plasma_frequency_eV": 2.63, "highest_plasma_frequency_eV": 4.53, "resistivity_times_mean_free_path_along_best_axis_1e-16_ohm_m2": 16.5, "resistivity_times_mean_free_path_along_worst_axis_1e-16_ohm_m2": 44.5}, "structure": {"cell": {"a": 4.332, "c": 22.2}, "sites": [["Y", "3a", 0, 0, 0], ["Rh", "6c", 0, 0, 0.1302], ["Rh", "6c", 0, 0, 0.3891], ["Ga", "6c", 0, 0, 0.2464], ["Al", "3b", 0, 0, 0.5]], "relaxed_in": "r²SCAN", "starting_structure": "a calculated one from the Alexandria database"}, "ground_state": {"method": "r²SCAN", "program": "dft", "energy_above_hull_meV_per_atom": 41, "magnetic_order": "none"}, "notes_on_the_results": {"notes": ["The plasma frequency is 4.53 eV in the ab plane and 2.63 along c, with a root mean square of 4.00. On their own k-mesh, these sums have 0.25 states per eV and atom at the Fermi level.", "The resistivity times λ is 16.5 × 10⁻¹⁶ Ω m² in the ab plane and 44.5 along c, with a harmonic mean of 20.9."]}, "run_times": {"this_property": ["r²SCAN single point with band energies (8 atoms, 392 k-points, bands at 88 k-points): 20 s on 4 vCPUs (Intel Xeon).", "r²SCAN single point with band energies, 2 runs (8 atoms, 392 k-points): 7 s (bands at 208 k-points) and 10 s (bands at 320 k-points) on 16 vCPUs (AMD EPYC).", "BoltzTraP2, band interpolation and Boltzmann transport, 2 runs (8 atoms, 5 bands): 5 s (88 irreducible k-points) and 5 s (208 irreducible k-points) on 4 vCPUs (AMD EPYC).", "Together these used 6.5 vCPU-minutes."]}}